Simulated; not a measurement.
{"material": "P4/mmm TiAlN₂(001) [rock salt (100)] on Fddd TiGe₂(111)", "family": "joints between two conductors", "design": {"substrate": "TiGe2", "film": "TiAlN2", "fit": 1}, "method": "One abrupt interface between two stoichiometric slabs in vacuum, at 0 K, with the film strained to the substrate. Indices are on the axes of each space group's standard setting. Each crystal was relaxed beforehand in r²SCAN+rVV10 in VASP. The learned potential PET-MAD ranked its faces and endings, and with D3 chose the arrangement, and but for magnetic metals and some other magnets set the film's thinning and inner displacements and each slab's far face, which DFT holds as they are. r²SCAN+rVV10 in our DFT code (PAW, 480 eV, dipole correction) relaxed up to 6 Å on each side of the interface, and the same atoms of each slab alone, for up to three pairs of endings. The values are those of the pair with the highest work of separation less the cost of its two cuts, which is the potential's less what the bare slabs gain in DFT.", "check_against_measurements": {"summary": "The works were compared with published values for 30 pairs. The 6 pairs of solid elements, whose values rest on estimated surface energies, were 0.27 J/m² off (root mean square), but the 24 of a metal on a carbide, nitride or boride, mostly measured as liquid drops and then raised by 28% (the median by which the solid metals' calculated surface energies exceed their liquids' measured surface tensions), were 1.3 J/m² too high on average, and their differences hardly beat predicting none (1.15 against 1.26 J/m²). The work functions of 41 faces, nearly all of elements, were 0.31 eV off, and 0.11 eV too low on average. Works between other compounds, and the distance, are unchecked. About a fifth of the library was added after this comparison: most of its magnets, ordered alloys and semimetals, every crystal of over 24 atoms, and those with Pr, Nd or a noble gas.", "properties": {"work of separation": {"bar": "missed, with an error in a change of 1.18 J/m², against a bar of 0.45 and 1.44 for predicting no change", "least_change_taken_as_resolved": "1.45 J/m²"}, "contact potential": {"bar": "missed, with an error in a change of 0.41 eV, against a bar of 0.30 and 0.82 for predicting no change", "least_change_taken_as_resolved": "0.45 eV"}}}, "warnings": ["Under this face, TiAlN₂'s ordered cell has planes with unlike shares of Al and Ti, where a random alloy's are alike. So its bare levels and the values belong to this ordering and ending, and needn't be the alloy's.", "TiAlN₂ is a small ordered cell, which stands for a crystal whose mixed atoms are usually disordered.", "Nothing tests how far the two crystals would react in time, or whether this interface could be grown. Other faces, endings or oxygen contents can give very different values."], "substrate": {"formula": "TiGe2", "space_group": "Fddd", "lattice_lengths_A": [5.016, 8.589, 8.74], "face": "(111)", "cells_in_the_ending": 1, "outer_planes_before_relaxing": "Ge, Ge at 1.0 Å, Ti at 1.3 Å, Ti at 2.3 Å", "on_the_relaxed_bare_face": "each element's outermost atom lies at a depth of 0.0 Å for Ge and 1.1 Å for Ti", "bare_work_function_eV": 4.46}, "film": {"formula": "TiAlN2", "space_group": "P4/mmm", "lattice_lengths_A": [2.923, 2.923, 4.207], "face": "(001)", "cells_in_the_ending": 1, "outer_planes_before_relaxing": "TiN, AlN at 2.1 Å", "on_the_relaxed_bare_face": "each element's outermost atom lies at a depth of 0.0 Å for N, 0.0 Å for Ti and 2.0 Å for Al", "note": "The lattice lengths are the unstrained crystal's, and the bare levels the strained film's.", "bare_work_function_eV": 1.78}, "fit": "8 cells of TiAlN₂(001) on 3 of TiGe₂(111), with [010] along [01-1], in 72.8 Å² and 150 atoms; the film is strained by +4.9% and +1.4% in the plane and −1.8% along its normal", "values": {"work_of_separation_J_per_m2": 1.6, "shortest_distance_across_A": 2.52, "contact_potential_eV": -2.68}, "standard_errors": {}, "definitions": {"work_of_separation_J_per_m2": "The energy to part the interface into two relaxed slabs, with the film still strained.", "shortest_distance_across_A": "The shortest distance between an atom of the substrate and one of the film.", "contact_potential_eV": "The film's work function less the substrate's, on the bare faces that join."}, "search": ["the learned potential PET-MAD, with D3's dispersion, relaxed 32 placings of 2 pairs of endings, and has a work of separation of 1.55 J/m² for this one", "TiGe₂ ends, before relaxing and in one cell of its face, in Ge, Ge at 1.0 Å, Ti at 1.3 Å, Ti at 2.3 Å", "TiAlN₂ ends, before relaxing and in one cell of its face, in TiN, AlN at 2.1 Å", "TiAlN₂'s indices are on its ordered cell's axes, and its (001) is the (100) face of its parent rock salt"], "other_endings": ["in the same DFT with TiAlN₂ ending in AlN, TiN at 2.1 Å, which ranks 0.31 J/m² behind: contact potential −0.64 eV and work of separation 1.22 J/m², with a bare work function of 3.82 eV for TiAlN₂ and Al–Ge nearest across (its joined cell's furthest atom, of Al, moved 1.84 Å; less sure, for a rearranged joined cell, a rearranged bare slab and the start of a reaction or of mixing)"], "bonding": "shortest distance across 2.52 Å (Ti–Ge, the film's atom first); contacts within 1.17 times their covalent radii and 0.7 Å of both atoms' shortest: Ti–Ge 13.7 per nm² at 2.52–3.19 Å", "structure": {"cell_A": [[-3.708, 4.877, 0.0], [-11.211, -4.877, 0.0], [0.0, 0.0, 38.4]], "symbols": "Ge Ge Ti Ti Ge Ge Ge Ge Ti Ti Ge Ge Ge Ge Ti Ti Ge Ge Ge Ge Ti Ti Ge Ge Ge Ge Ti Ti Ge Ge Ge Ge Ti Ti Ge Ge Ge Ge Ti Ti Ge Ge Ge Ge Ti Ti Ge Ge Ge Ge Ti Ti Ge Ge Al N Ti N Al N Ti N Al N Ti N Al N Ti N Al N Ti N Al N Ti N Al N Ti N Al N Ti N Al N Ti N Al N Ti N Al N Ti N Al N Ti N Al N Ti N Al N Ti N Al N Ti N Al N Ti N Al N Ti N Al N Ti N Al N Ti N Al N Ti N Al N Ti N Al N Ti N Al N Ti N Al N Ti N", "substrate_atoms": 54, "positions_from_the_learned_potential_A": [[-8.65, 2.63, 7.5], [-7.21, 0.47, 8.14], [-6.1, 2.83, 8.57], [-4.84, -0.05, 9.45], [-8.56, 2.21, 9.95], [-2.4, -0.67, 10.75], [-6.08, 1.59, 11.1], [-4.89, -1.32, 12.12], [-8.6, 0.95, 12.4], [-6.14, 2.9, 13.38], [-6.18, 0.32, 13.71], [-8.7, 2.13, 14.65], [-3.72, -0.44, 15.06], [-6.24, 1.68, 16.0], [-4.96, 3.89, 16.18], [-8.71, 0.88, 17.31], [-4.05, -1.63, 17.72], [-6.14, 0.36, 18.12], [-3.68, 2.63, 7.5], [-2.24, 0.47, 8.14], [-12.34, -2.05, 8.57], [-14.79, -0.05, 9.45], [-3.59, 2.21, 9.95], [-12.34, -0.67, 10.75], [-12.32, -3.29, 11.1], [-3.62, 3.56, 12.12], [-3.63, 0.95, 12.4], [-12.38, -1.98, 13.36], [-1.22, 0.32, 13.73], [-3.74, 2.17, 14.69], [-13.66, -0.46, 15.03], [-1.31, 1.67, 16.01], [-11.21, -1.01, 16.17], [-3.65, 0.9, 17.3], [-2.9, 3.32, 17.94], [-0.99, 0.63, 18.29], [-9.91, -2.24, 7.5], [-12.19, 0.47, 8.14], [-7.37, -2.05, 8.57], [-9.82, -0.05, 9.45], [-9.83, -2.67, 9.95], [-7.37, -0.67, 10.75], [-11.05, 1.59, 11.1], [-9.86, -1.32, 12.12], [-9.87, -3.93, 12.4], [-7.4, -1.98, 13.37], [-11.16, 0.31, 13.72], [-9.99, -2.71, 14.67], [-8.7, -0.46, 15.09], [-7.52, -3.23, 15.99], [-6.23, -1.03, 16.06], [-9.92, -3.96, 17.16], [-9.21, -1.62, 17.95], [-11.15, 0.57, 18.29], [-5.88, 2.96, 30.81], [-4.27, -1.61, 30.9], [-4.27, -1.61, 28.8], [-5.88, 2.96, 28.78], [-5.88, 2.96, 26.75], [-4.27, -1.61, 26.75], [-4.27, -1.61, 24.69], [-5.88, 2.96, 24.72], [-5.88, 2.97, 22.67], [-4.27, -1.61, 22.67], [-4.29, -1.61, 20.57], [-5.87, 2.97, 20.71], [-4.02, 0.53, 30.81], [-6.12, 0.83, 30.9], [-6.12, 0.83, 28.8], [-4.02, 0.52, 28.78], [-4.02, 0.52, 26.75], [-6.12, 0.83, 26.75], [-6.12, 0.83, 24.7], [-4.03, 0.52, 24.73], [-4.02, 0.53, 22.68], [-6.12, 0.83, 22.69], [-6.11, 0.89, 20.63], [-4.01, 0.54, 20.72], [-6.36, -1.3, 30.81], [-8.46, -1.0, 30.9], [-8.46, -1.0, 28.8], [-6.36, -1.31, 28.78], [-6.36, -1.31, 26.75], [-8.46, -1.0, 26.75], [-8.46, -1.0, 24.69], [-6.36, -1.3, 24.72], [-6.37, -1.3, 22.66], [-8.46, -0.99, 22.68], [-8.46, -0.99, 20.57], [-6.38, -1.33, 20.7], [-8.22, 1.14, 30.81], [-10.32, 1.44, 30.9], [-10.31, 1.44, 28.8], [-8.22, 1.13, 28.78], [-8.22, 1.13, 26.75], [-10.31, 1.44, 26.75], [-10.31, 1.44, 24.69], [-8.22, 1.14, 24.73], [-8.23, 1.13, 22.67], [-10.31, 1.43, 22.69], [-10.31, 1.45, 20.62], [-8.24, 1.14, 20.71], [-8.7, -3.13, 30.81], [-10.8, -2.83, 30.9], [-10.8, -2.83, 28.8], [-8.7, -3.13, 28.78], [-8.7, -3.13, 26.75], [-10.8, -2.83, 26.75], [-10.8, -2.83, 24.7], [-8.7, -3.13, 24.73], [-8.72, -3.15, 22.69], [-10.81, -2.83, 22.68], [-10.79, -2.87, 20.48], [-8.72, -3.12, 20.8], [-10.55, -0.69, 30.81], [-12.66, -0.39, 30.9], [-12.65, -0.39, 28.8], [-10.56, -0.7, 28.78], [-10.56, -0.7, 26.75], [-12.65, -0.39, 26.75], [-12.65, -0.39, 24.7], [-10.55, -0.7, 24.73], [-10.57, -0.72, 22.66], [-12.64, -0.39, 22.68], [-12.68, -0.38, 20.46], [-10.56, -0.73, 20.73], [-14.75, -0.08, 30.81], [-1.93, 0.22, 30.9], [-1.93, 0.22, 28.8], [-14.75, -0.09, 28.78], [-14.75, -0.09, 26.75], [-1.93, 0.22, 26.75], [-1.93, 0.22, 24.7], [-14.75, -0.09, 24.73], [-14.73, -0.07, 22.69], [-1.93, 0.21, 22.7], [-1.98, 0.21, 20.65], [-14.73, -0.1, 20.8], [-12.89, -2.52, 30.81], [-3.79, 2.66, 30.9], [-3.78, 2.66, 28.8], [-12.9, -2.52, 28.78], [-12.89, -2.52, 26.75], [-3.78, 2.66, 26.75], [-3.78, 2.65, 24.7], [-12.9, -2.52, 24.73], [-12.87, -2.49, 22.68], [-3.79, 2.65, 22.68], [-3.75, 2.67, 20.6], [-12.88, -2.5, 20.77]], "relaxed_positions_A": [[-8.65, 2.63, 7.5], [-7.21, 0.47, 8.14], [-6.1, 2.83, 8.57], [-4.84, -0.05, 9.45], [-8.56, 2.21, 9.95], [-2.4, -0.67, 10.75], [-6.08, 1.59, 11.1], [-4.89, -1.32, 12.12], [-8.6, 0.95, 12.4], [-6.13, 2.91, 13.39], [-6.18, 0.32, 13.73], [-8.65, 2.16, 14.66], [-3.72, -0.41, 15.06], [-6.2, 1.68, 16.04], [-4.96, 3.9, 16.24], [-8.66, 0.86, 17.32], [-4.06, -1.61, 17.79], [-6.05, 0.33, 18.16], [-3.68, 2.63, 7.5], [-2.24, 0.47, 8.14], [-12.34, -2.05, 8.57], [-14.79, -0.05, 9.45], [-3.59, 2.21, 9.95], [-12.34, -0.67, 10.75], [-12.32, -3.29, 11.1], [-3.62, 3.56, 12.12], [-3.63, 0.95, 12.4], [-12.38, -1.98, 13.36], [-1.21, 0.31, 13.73], [-3.72, 2.2, 14.69], [-13.66, -0.44, 15.03], [-1.28, 1.68, 15.97], [-11.2, -1.0, 16.22], [-3.61, 0.92, 17.3], [-2.82, 3.35, 17.98], [-0.94, 0.74, 18.29], [-9.91, -2.24, 7.5], [-12.19, 0.47, 8.14], [-7.37, -2.05, 8.57], [-9.82, -0.05, 9.45], [-9.83, -2.67, 9.95], [-7.37, -0.67, 10.75], [-11.05, 1.59, 11.1], [-9.86, -1.32, 12.12], [-9.87, -3.93, 12.4], [-7.39, -1.97, 13.37], [-11.16, 0.3, 13.7], [-9.96, -2.68, 14.68], [-8.7, -0.43, 15.08], [-7.49, -3.24, 15.9], [-6.25, -1.04, 16.08], [-9.88, -3.96, 17.18], [-9.16, -1.62, 17.99], [-11.15, 0.79, 18.25], [-5.88, 2.98, 30.85], [-4.27, -1.6, 30.94], [-4.27, -1.6, 28.83], [-5.88, 2.98, 28.82], [-5.88, 2.98, 26.79], [-4.27, -1.6, 26.79], [-4.27, -1.6, 24.72], [-5.88, 2.98, 24.75], [-5.88, 2.99, 22.68], [-4.27, -1.59, 22.69], [-4.29, -1.58, 20.53], [-5.88, 2.99, 20.72], [-4.02, 0.54, 30.85], [-6.13, 0.84, 30.94], [-6.12, 0.84, 28.83], [-4.03, 0.54, 28.82], [-4.03, 0.54, 26.79], [-6.12, 0.84, 26.79], [-6.12, 0.84, 24.73], [-4.03, 0.54, 24.75], [-4.02, 0.55, 22.69], [-6.12, 0.84, 22.7], [-6.13, 0.92, 20.61], [-4.01, 0.56, 20.75], [-6.36, -1.29, 30.85], [-8.47, -0.99, 30.94], [-8.46, -0.99, 28.83], [-6.37, -1.29, 28.82], [-6.36, -1.29, 26.79], [-8.46, -0.99, 26.79], [-8.47, -0.98, 24.72], [-6.37, -1.29, 24.75], [-6.37, -1.29, 22.67], [-8.46, -0.98, 22.7], [-8.46, -0.99, 20.55], [-6.37, -1.31, 20.72], [-8.22, 1.15, 30.85], [-10.32, 1.45, 30.94], [-10.32, 1.45, 28.83], [-8.22, 1.15, 28.82], [-8.22, 1.15, 26.79], [-10.31, 1.45, 26.79], [-10.31, 1.44, 24.72], [-8.22, 1.15, 24.75], [-8.23, 1.14, 22.68], [-10.31, 1.44, 22.71], [-10.31, 1.47, 20.61], [-8.23, 1.16, 20.74], [-8.7, -3.12, 30.85], [-10.81, -2.82, 30.94], [-10.8, -2.82, 28.83], [-8.7, -3.12, 28.82], [-8.7, -3.12, 26.79], [-10.8, -2.82, 26.79], [-10.8, -2.81, 24.73], [-8.7, -3.12, 24.75], [-8.73, -3.14, 22.69], [-10.8, -2.82, 22.7], [-10.78, -2.85, 20.45], [-8.71, -3.11, 20.79], [-10.56, -0.68, 30.85], [-12.66, -0.38, 30.94], [-12.66, -0.38, 28.83], [-10.56, -0.68, 28.82], [-10.56, -0.68, 26.79], [-12.65, -0.38, 26.79], [-12.65, -0.38, 24.73], [-10.56, -0.68, 24.76], [-10.58, -0.71, 22.65], [-12.65, -0.38, 22.7], [-12.69, -0.37, 20.42], [-10.56, -0.71, 20.72], [-14.75, -0.07, 30.85], [-1.93, 0.23, 30.94], [-1.93, 0.23, 28.83], [-14.75, -0.07, 28.82], [-14.75, -0.07, 26.79], [-1.93, 0.23, 26.79], [-1.93, 0.23, 24.73], [-14.75, -0.07, 24.76], [-14.73, -0.06, 22.69], [-1.93, 0.22, 22.71], [-1.96, 0.23, 20.63], [-14.74, -0.08, 20.79], [-12.9, -2.51, 30.85], [-3.79, 2.67, 30.94], [-3.78, 2.67, 28.83], [-12.9, -2.51, 28.82], [-12.9, -2.51, 26.79], [-3.78, 2.67, 26.79], [-3.78, 2.67, 24.72], [-12.9, -2.51, 24.75], [-12.87, -2.47, 22.68], [-3.79, 2.67, 22.7], [-3.74, 2.69, 20.56], [-12.89, -2.5, 20.78]], "largest_force_eV_per_A": 0.034}, "run_times": ["structure search with the learned potential PET-MAD and D3 (150 atoms): 189 s on 16 vCPUs (Intel Xeon).", "r²SCAN+rVV10 relaxation of a slab in our DFT code, 5 runs (54 to 150 atoms): 80 to 517 s each on 16 vCPUs (Intel Xeon).", "r²SCAN+rVV10 single point of a slab in our DFT code, 2 runs (150 atoms): 146 to 262 s each on 60 vCPUs (AMD EPYC, Intel Xeon).", "r²SCAN+rVV10 single point of a slab in our DFT code, 3 runs (54 to 96 atoms): 61 to 100 s each on 16 vCPUs (Intel Xeon)."]}